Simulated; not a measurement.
{"formula": "Gd2Ti2O5Te2", "space_group": "I4/mmm", "property": "Mössbauer parameters", "of": {"nucleus": "155Gd"}, "method": {"name": "r²SCAN+rVV10", "program": "dft", "known_error": "In our tests its isomer shifts missed 17 measured ones by 0.02 mm/s on average, of a range of 0.7."}, "notes": ["The parameters are for atoms at rest. Velocities are for the γ ray of 86.5 keV. The coupling is eQVzz, for the ground level's tabulated quadrupole moment Q of +1270 mb (Stone, IAEA, INDC(NDS)-0833, 2021).", "The isomer shift is against a source in SmPd₃, from the density at the nucleus by a straight line that is fitted to the measured shifts of 17 sites. Thirteen of those sites are in closely related silicides, and none is in an oxide. In our tests on three metals, Vzz was 0.4 to 1.6 times the measured one.", "Spin–orbit coupling is left out, which can move the gradients at and beside Gd and Te. In our tests it moved some heavy elements' by next to nothing, and Bi's in Bi₂Se₃ by over half.", "The gradients are those of the magnetic state, whose order, uneven filling of the orbitals or slight distortion can give a site a gradient or an asymmetry that the structure's symmetry forbids.", "The remaining notes are on the crystal's structure and ground state.", "Without a U, r²SCAN+rVV10 can turn an insulating oxide or halide with moments into a metal."], "caution": "The crystal's structure or ground state is in some doubt; see the notes after the results.", "values": {"sites": {"Gd": {"isomer_shift_mm_per_s": 0.56, "quadrupole_coupling_mm_per_s": 3.61, "Vzz_1e21_V_per_m2": 8.21, "asymmetry": 0.0, "Vzz_axis": "along c"}}}, "structure": {"cell": {"a": 3.854, "c": 26.71}, "sites": [["Gd", "4e", 0, 0, 0.362], ["Ti", "4e", 0, 0, 0.0672], ["O", "2a", 0, 0, 0], ["O", "8g", 0, 0.5, 0.0832], ["Te", "4e", 0, 0, 0.1938]], "relaxed_in": "r²SCAN+rVV10", "starting_structure": "a calculated one, made by putting other elements into a structure from the Materials Project or the Crystallography Open Database and relaxing it with the learned potential PET-OMat"}, "ground_state": {"method": "r²SCAN+rVV10", "program": "dft", "energy_above_hull_meV_per_atom": 49, "magnetic_order": "antiferromagnetic", "kind_of_order_is_decided_in_this_method": false}, "notes_on_the_results": {"notes": ["No hyperfine field is given, since in our tests at Eu and Gd its contact part was 3 to 8 times the whole measured field.", "The remaining notes are on the crystal's structure and ground state.", "The magnetic order is undecided, since the lowest states are too close to rank with confidence.", "r²SCAN+rVV10 can choose the wrong magnetic order in a metal."]}, "run_times": {"this_property": ["r²SCAN+rVV10 single point with electric field gradients, 2 runs (22 atoms, spin-polarised): 88 s (225 k-points) and 4.5 min (560 k-points) on 16 vCPUs (Intel Xeon)."]}}